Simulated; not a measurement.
{"formula": "NaDyS2", "space_group": "R-3m", "property": "effective masses", "method": {"name": "r²SCAN without spin–orbit coupling or phonons, as the bare bands' conductivity masses, averaged over each edge's carriers at 300 K", "program": "Our DFT code and BoltzTraP2 26.3.1", "known_error": "We have no test with 4f electrons in the core, and in our tests against HSE06 with spin–orbit coupling, r²SCAN's mean masses were 8% off for the electrons of 12 semiconductors and 13% off for the holes of nine, which were mostly too light."}, "notes": ["A carrier's mass is the harmonic mean over directions.", "The distance to the next band is the least at one k-point, among the states within 0.1 eV of the edge.", "Real 4f levels, which are left out, can lie within the gap, and then take the place of a band edge.", "Spin–orbit coupling splits a degenerate valence top, and can make the holes' density-of-states mass lighter.", "Coordinates of k are in the reciprocal axes of the conventional cell.", "The remaining notes are on the crystal's structure and ground state.", "Dy is calculated as trivalent, with its 4f electrons held in the core, so their moment and levels are left out. Its PAW file is pslibrary's, regenerated with an added f projector that was set by agreement with VASP.", "The gap in r²SCAN is usually too narrow, but the 4f levels that are left out, above all Pr's and Tb's, can really lie inside a wide gap, and make the real one narrower still."], "caution": "The crystal's structure or ground state is in some doubt; see the notes after the results.", "values": {"electron_mass_mₑ": 0.54, "electron_masses_by_direction_mₑ": {"in the ab plane": 0.48, "along c": 0.72}, "electron_density_of_states_mass_mₑ": 1.4, "effective_density_of_conduction_states_at_300_K_per_cm3": 4.1e+19, "conduction_bottom_at": "zone-boundary point k = (0, 0.5, 1)", "distance_to_the_next_conduction_band_eV": 2.78, "hole_mass_mₑ": 1.0, "hole_masses_by_direction_mₑ": {"in the ab plane": 0.79, "along c": 2.5}, "hole_density_of_states_mass_mₑ": 2.0, "effective_density_of_valence_states_at_300_K_per_cm3": 7.3e+19, "valence_top_at": "Γ", "distance_to_the_next_valence_band_eV": 0.0}, "structure": {"cell": {"a": 3.969, "c": 19.847}, "sites": [["Na", "3a", 0, 0, 0], ["Dy", "3b", 0, 0, 0.5], ["S", "6c", 0, 0, 0.2427]], "relaxed_in": "r²SCAN", "starting_structure": "a calculated one from the Materials Project"}, "ground_state": {"method": "r²SCAN", "program": "our DFT code", "energy_above_hull_meV_per_atom": 0, "magnetic_order_without_4f_moments": "none"}, "notes_on_the_results": {"notes": ["Two bands meet at the valence top.", "The remaining notes are on the crystal's structure and ground state.", "Learned potentials relaxed some other structures of this formula and put them higher, and DFT didn't calculate them, so one may still be lower."]}, "run_times": {"this_property": ["Our DFT code, r²SCAN single point with band energies, 5 runs (4 atoms, 108 k-points): from 5 s (bands at 88 k-points) to 9 s (bands at 320 k-points) on 4 vCPUs (AMD EPYC), summing to 37 s.", "BoltzTraP2, band interpolation and Boltzmann transport (4 atoms, 4 bands, 590 irreducible k-points): 9 s on 4 vCPUs (Intel Xeon).", "Together these used 3.1 vCPU-minutes."]}}